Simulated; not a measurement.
{"formula": "ZnBe3Te4", "space_group": "P-43m", "property": "point defect", "of": {"defect": "Be vacancy"}, "method": {"name": "r²SCAN supercell at one k-point, searched from several starting structures in PBEsol, corrected for its size, and set against HSE06's band edges", "program": "VASP 6.6.1, with our DFT code for the band edges and the permittivity, and pydefect 0.10.1 for the correction", "known_error": "This sort of defect wasn't checked systematically, but donors' levels deeper than 0.1 eV were 0.4 eV from measured ones on average, and anion vacancies' 0.6 eV; formation energies were 0.5 eV off for Schottky and Frenkel pairs, nearly all in halides, and a like calculation of neutral oxygen vacancies was 0.8 eV off."}, "notes": ["At a charge of 0 or above, the vacancy's holes can bond the anions around it in many ways. So further starting structures brought those anions together, or moved one towards the empty site. The most promising new structures, if any, were also relaxed in r²SCAN, and count where it finds them clearly lower. A still lower one isn't ruled out.", "The remaining notes are on the crystal's structure and ground state.", "The gap in r²SCAN is typically 20 to 30% too narrow, by our tests.", "With spin–orbit coupling a gap in r²SCAN is usually too narrow, so it needn't be nearer the real one than the gap without."], "caution": "Some of these results are doubtful; see the notes after them.", "values": {"host_band_gap_eV": 2.71, "stable_charges": [0, -1, -2], "transition_levels": [{"charges": "0/-1", "above_valence_band_eV": 0.42, "below_conduction_band_eV": 2.29}, {"charges": "-1/-2", "above_valence_band_eV": 0.82, "below_conduction_band_eV": 1.89}], "formation_energy_with_fermi_level_at_valence_band_top_eV": {"+2": 2.56, "+1": 2.28, "0": 1.62, "-1": 2.04, "-2": 2.86}, "formation_energy_with_fermi_level_in_mid_gap_eV": 0.15, "growth_for_these_energies": {"favours_the_defect": "most", "chemical_potentials_from_elements_at_0_K_eV": {"Be": -0.93}, "in_equilibrium_with": ["the phases into which the crystal would decompose, in its place", "elemental Te", "solid BeTe from the Materials Project"]}, "opposite_growth": {"chemical_potentials_from_elements_at_0_K_eV": {"Be": 0.0}, "in_equilibrium_with": ["the phases into which the crystal would decompose, in its place", "elemental Be"], "adds_to_formation_energy_eV": 0.93}, "unpaired_electrons": {"0": 2, "-1": 1, "-2": 0}, "capture_of_a_carrier": {"charge_before": -1, "captures": "electron", "zero_phonon_line_eV": 1.89, "relaxation_energy_eV": 0.12, "mean_phonon_energy_meV": null, "huang_rhys_factor": null, "classical_barrier_to_nonradiative_capture_eV": null, "emission_peak_if_radiative_eV": 1.77, "emission_width_at_300_K_eV": 0.18}}, "structure": {"cell": {"a": 5.777}, "sites": [["Zn", "1a", 0, 0, 0], ["Be", "3c", 0, 0.5, 0.5], ["Te", "4e", 0.2595, 0.2595, 0.2595]], "relaxed_in": "r²SCAN", "starting_structure": "a calculated one, made by putting other elements into a structure from the Materials Project or the Crystallography Open Database and relaxing it with the learned potential PET-OMat"}, "ground_state": {"method": "r²SCAN", "program": "our DFT code", "energy_above_hull_meV_per_atom": 17, "magnetic_order": "none"}, "notes_on_the_results": {"notes": ["Charges from +4 to −2 were calculated, in a supercell of 48 atoms whose images lie 10.0 Å apart. There, at one mean-value k-point, away from Γ, VASP relaxed 39 defect structures with PBEsol, and then, with r²SCAN, the best at each charge that the defect held. A relaxation stops, often at its first step in the second functional, once it is predicted to gain under 4 meV more in the first or 8 meV in the second, and that gain is counted. One that runs out of steps may have up to 50 meV left. The size correction (after Kumagai and Oba) uses a static permittivity of 8.8.", "Aligned by the mean electrostatic potential, HSE06's valence-band top lies 0.28 eV below r²SCAN's, and its conduction-band bottom 0.18 eV above r²SCAN's, whose gap is 2.26 eV with the supercell's settings. These values leave out spin–orbit coupling, which narrows the ground state's gap by 0.28 eV. Unless it is said below, a deep level stays put while those edges move, so its depth changes by that edge's shift.", "At a charge of −2, its 4 nearest Te (at first 2.47 Å away) move by under 0.05 Å on average. At a charge of −1, with one unpaired electron and 65% of the atoms' spin on four Te, its 4 nearest Te (at first 2.47 Å away) move by under 0.05 Å on average. At a charge of 0, with two unpaired electrons and 65% of the atoms' spin on four Te, its 4 nearest Te (at first 2.47 Å away) move by under 0.05 Å on average.", "These energies put the crystal 17 meV per atom above its competing phases of other formulas, which is within the functional's error, so it is taken as level with them, which narrows the chemical potentials' range or fixes them.", "At a charge of −1 the defect can capture an electron from the conduction-band bottom, which frees 1.89 eV. The atoms then move, by 1.8 amu^½ Å in mass-weighted distance, and give 0.12 eV to phonons, so the emission peaks at 1.77 eV. Of that relaxation, 0.05 eV is the correction for the cell's size, mostly for the ions' polarisation beyond it. The motion and its forces are only those within the cell. They relax too little within the cell for the phonons' energy to be told from noise, but by a classical estimate the band is 0.18 eV wide at half its height at 300 K. As it came, that energy is 37 meV, for a Huang–Rhys factor of 3.2, which is only for information. The two states' parabolas cross 6.7 eV up, which is the classical barrier to capture without light. Any error in HSE06's gap passes into these energies. With so little relaxation the barrier can't be told from noise either. In our tests in GaN, this method's emission peaks were 0.15 to 0.9 eV too low.", "With the Fermi level at the valence-band top, the formation energy is 3.72 eV at a charge of +4 and 2.92 eV at +3. By these runs those charges are never stable, and in a larger cell the defect may not keep them.", "With the Fermi level less than 1.28 eV below the conduction-band bottom its energy is below zero, so it would form until it had pushed the Fermi level back.", "Each charge's spin was chosen at a k-point that splits degenerate levels, and in PBEsol unless another came close there, so a higher one may be the true one. HSE06 often makes so wide a gap too narrow, by a few tenths of an eV or, in the widest, by over 2 eV, so levels may lie further from one edge or both than is given, and one just inside the true gap may be missed. The edges' error also passes into the formation energies of charged states, and of those with a shallow or localised carrier."]}, "run_times": {"this_property": ["Our DFT code, r²SCAN single point (8 atoms, 54 k-points): 6 s on 4 vCPUs (AMD EPYC).", "Our DFT code, HSE06 single point (8 atoms, 54 k-points): 15 s on 16 vCPUs (AMD EPYC).", "Our DFT code, r²SCAN single point with band energies (8 atoms, 5×5×5 k-mesh, bands at 4 k-points): 8 s on 4 vCPUs (AMD EPYC).", "Our DFT code, r²SCAN DFPT Γ-point phonons, permittivity and Born charges with their ground state (8 atoms, 5×5×5 k-mesh, further k-points of its own for the field's response): 18 s on 16 vCPUs (AMD EPYC).", "pydefect, finite-size charge corrections, 51 runs: 2 to 3 s each on 4 vCPUs (AMD EPYC), summing to 2.2 min.", "Its runs, timed or not, include those on the perfect crystal, and any on an element, but not those behind its hull of competing phases."]}}